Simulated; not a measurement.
{"defect": "Zn in place of Al", "place": "1.6 Å into the amorphous Al₂O₃ from interface 1, amorphous InGaZnO₄ under amorphous Al₂O₃", "stack": "amorphous Al₂O₃ on amorphous InGaZnO₄", "series": ["Zn on the Al site of amorphous Al₂O₃ in a stack of amorphous Al₂O₃ on amorphous InGaZnO₄, by its depth at interface 1, amorphous InGaZnO₄ under amorphous Al₂O₃"], "model": "The clean cell has 270 atoms and is 11.0 × 11.0 Å in the plane. It repeats 14 Å of amorphous InGaZnO₄ and 11 Å of amorphous Al₂O₃, with no vacuum. The periodic stack has 14 Å of amorphous InGaZnO₄ and 11 Å of amorphous Al₂O₃, with two abrupt interfaces and no hydrogen. Both glasses were melted and quenched together, with walls to keep their cations from mixing, on the learned potential NEP89, and then annealed on the learned potential PET-MAD, while a restraint kept the layers from polarising along the normal. This one was chosen from 8 that r²SCAN relaxed, by their energies, gaps, built-in fields and odd coordinations. r²SCAN aged it by keeping whichever of 630 local disturbances lowered it, and relaxed its atoms and its period at a fixed area. The disorder of so small a cell leaves a built-in field of about 0.4 V/nm in the amorphous InGaZnO₄, in r²SCAN. It is one model of many possible local structures.", "method": "Plane-wave PAW DFT in our DFT code, with waves that fade out about a cutoff of 510 eV and end at 561, the one k-point (¼, ¼, ¼) and 0.01 eV of Gaussian smearing. The meta-GGA r²SCAN and the screened hybrid HSE06 each relaxed all the atoms, at a fixed lattice. The learned potential PET-MAD, which knows no charge, relaxed 96 starts near this site and proposed 25 forms. Rough neutral single points, and then the relaxed states' orbitals, suggested which charges could be stable with the Fermi level between about 0.0 and 4.2 eV on HSE06's scale below. No charge past ±4 was tried, nor past ±2 in a cell that differs from the clean one only by an O atom or an added H. r²SCAN relaxed the likeliest forms, and some that were built by rule, with the charge 0 or −1. In each charge that it held, it also relaxed any new form among the lowest two that another learned potential found from those forms and 32 or more distortions. That search had two rounds, whose starts and forms are counted together, repeats included. The second had more and other distortions, and handed up to twice as many forms to r²SCAN. HSE06 relaxed the lowest of them and further starts, with the charge −1. Each charge's lowest state was then solved again, in every functional, with a free spin and a search for lower electronic states. A charge counts only if it stays at the defect. Its periodic images are removed by this study's own solution of Komsa and Pasquarello's model, with a Gaussian charge and a fitted dipole between layers of calculated permittivity, lined up at the far atoms. As a check, HSE06 relaxed each state again in a cell of twice the area, without that search. A layer's band edges are calculated apart, in the same functional on a k-mesh, and lined up by the potential at its inner atoms. They are the bulk material's, and lack a thin layer's confinement, though a monolayer's are those of the lone sheet. A crystal's have r²SCAN's shift from spin–orbit coupling, which nothing else has, and a glass's lie in the tails of its bands. No energy has vibrations or temperature.", "known_errors": "Against 10 measured levels of dangling bonds at Si and SiC under SiO₂, HSE06 was 0.58 eV off on average (28% of the gap). That failed our check, as it did no better between like cases than predicting no change. On Si its +1/0 levels were on average 0.31 eV too low (28%), and its 0/−1 levels 0.13 eV too high (12%). On SiC those of a C adatom over a second-layer C, which may not be the measured centre, were 2.01 eV too high (62%). Against 46 measured levels of main-group defects in bulk crystals, placed in the middle of such stacks' channels, HSE06 gave a value for 43, and was 0.13 eV off on average (7% of the gap). That missed our marks, but beat predicting no change between like cases. Against 24 measured levels of transition metals placed likewise, HSE06 was 0.18 eV off on average (13% of the gap). That passed our check. Against 9 measured levels in insulators, which are less surely assigned, HSE06 gave a value for 7, and was 0.54 eV off on average (8% of the insulator's calculated gap), mostly too low. That missed our marks, but beat predicting no change between like cases. Against 36 measured valence offsets at insulators, HSE06 was 0.73 eV off on average (36% of their size), mostly too low. That missed our marks, but beat predicting no change between like cases. HSE06's isotropic hyperfine couplings were a median of 22% from 9 measured ones. That missed our marks, but beat predicting no change between like cases. This stack's HSE06 barrier for holes from amorphous InGaZnO₄ into amorphous Al₂O₃, as a mean over its interfaces, is 1.21 eV (127%) under one laboratory's measurement, and has the opposite sign, so which side's band edge is the higher is probably wrong here. A 4×4 k-mesh moved r²SCAN's formation energies of seven defects by up to 0.03 eV (about 1%) in a stack on Si that is 12 Å wide, and a Si vacancy's by 0.18 eV (about 5%) in one of 11 Å. The search for forms had one round unless the method says two, and it can miss a lower one, above all in a glass. After one round, a harder search put some charge over 0.1 eV lower in r²SCAN in 18 of 70 random defects, by 0.55 eV on average (19% of those formation energies) and up to 1.3. After two, a third round did so in 8 of 50 others, by 0.47 eV on average (23% of those formation energies) and up to 1.0. A state with fewer than two unpaired electrons had our DFT code's light search for lower electronic states, and its standard one lowered none of 180 such states. In 139 defects, VASP's r²SCAN levels on the same structures differed by 0.02 eV on average (0.8% of the first layer's HSE06 gap).", "notes": ["A cell of twice the area moves HSE06's energy of charge −1 by +0.24 eV, so the values aren't converged to better than that.", "Other charges were tried only in r²SCAN, which gave none that HSE06 took up. This cell can't show a shallow level.", "The defect may have further levels in its own layer's wider gap, since a charge whose orbital lies in the bands of amorphous InGaZnO₄ can't be kept on it here.", "In HSE06 the valence band of amorphous Al₂O₃ reaches into the gap of amorphous InGaZnO₄, to 0.33 eV, so a level or a Fermi level under that lies in that band."], "conventions": "Edges, levels and orbitals count from each functional's own valence edge of amorphous InGaZnO₄, where that layer comes nearest to the defect. A formation energy has the Fermi level there, and exchanges atoms with hcp Zn and fcc Al. A solid element has its r²SCAN structure, a dense k-mesh, and no spin unless it's Cr, Mn, Fe, Co or Ni. A hybrid's energy for a metal is a doubtful zero, as the program often warned there of an unstable state, and its search lowered Co and Ni by 0.1 to 0.3 eV an atom. Atoms keep their numbers in the clean stack. The near atoms' places count from the defect's centre, with z across the layers. Each is at its periodic image nearest that, so a bond may cross the cell's edge. An IAO charge is an atom's charge in our DFT code's intrinsic atomic orbitals.", "the_site_in_the_clean_stack_in_HSE06": {"atoms": [{"atom": "Al182", "bonds_angstrom": ["O 1.789", "O 1.789", "O 1.798", "O 1.838"], "bond_angles_degrees": [81.8, 94.8, 109.3, 115.0, 129.5, 130.7], "iao_charge": 1.38}]}, "band_edges_eV": {"HSE06": {"amorphous InGaZnO₄": {"valence": 0.0, "conduction": 2.62}, "amorphous Al₂O₃": {"valence": 0.33, "conduction": 5.77}}, "HISS": {"amorphous InGaZnO₄": {"valence": 0.0, "conduction": 3.55}, "amorphous Al₂O₃": {"valence": 0.26, "conduction": 6.77}}, "TASK": {"amorphous InGaZnO₄": {"valence": 0.0, "conduction": 2.47}, "amorphous Al₂O₃": {"valence": 0.23, "conduction": 6.35}}, "r²SCAN": {"amorphous InGaZnO₄": {"valence": 0.0, "conduction": 1.51}, "amorphous Al₂O₃": {"valence": 0.3, "conduction": 4.67}}}, "lowest held charges as the Fermi level rises through the gap of amorphous InGaZnO₄": {"HSE06": ["−1"], "HISS": ["−1"], "TASK": ["−1"], "r²SCAN": ["−1"]}, "charge_states": [{"charge": "−1", "formation_energy_eV": {"HSE06": 6.02, "HISS": 6.7, "r²SCAN": 5.25}, "in_HSE06": {"net_spin_moment_mu_B": 0, "atoms": [{"atom": "Zn271", "bonds_angstrom": {"O113": 1.871, "O62": 1.909, "O210": 1.936}, "bond_angles_degrees": [95.6, 117.4, 147.0], "iao_charge": 1.56}, {"atom": "Ga14", "bonds_angstrom": {"O84": 1.82, "O264": 1.829, "O260": 1.927, "O115": 1.952}, "bond_angles_degrees": [84.9, 98.6, 105.2, 107.1, 121.9, 131.4], "iao_charge": 1.08, "iao_charge_in_the_clean_stack": 1.07}, {"atom": "O138", "bonds_angstrom": {"Ga3": 1.923, "Zn44": 2.035, "In38": 2.128, "Zn59": 2.288}, "bond_angles_degrees": [88.7, 91.8, 100.8, 103.4, 117.0, 148.0], "iao_charge": -0.97, "iao_charge_in_the_clean_stack": -0.88}, {"atom": "In22", "bonds_angstrom": {"O231": 2.062, "O203": 2.079, "O131": 2.143, "O64": 2.164, "O77": 2.212}, "iao_charge": 1.24, "iao_charge_in_the_clean_stack": 1.23}, {"atom": "O65", "bonds_angstrom": {"Ga19": 1.816, "Zn46": 1.975, "In35": 2.265}, "bond_angles_degrees": [98.8, 122.6, 138.2], "iao_charge": -0.99, "iao_charge_in_the_clean_stack": -0.95}, {"atom": "In37", "bonds_angstrom": {"O203": 2.062, "O261": 2.107, "O242": 2.118, "O68": 2.205, "O218": 2.419}, "iao_charge": 1.2, "iao_charge_in_the_clean_stack": 1.18}, {"atom": "O100", "bonds_angstrom": {"Ga15": 1.812, "Zn57": 2.016, "Zn45": 2.039}, "bond_angles_degrees": [99.9, 103.0, 139.5], "iao_charge": -1.07, "iao_charge_in_the_clean_stack": -1.0}, {"atom": "In39", "bonds_angstrom": {"O102": 2.069, "O70": 2.105, "O218": 2.106, "O117": 2.184, "O261": 2.204}, "iao_charge": 1.23, "iao_charge_in_the_clean_stack": 1.25}], "new_bonds_angstrom": {"Ga14–O115": 1.95, "In21–O72": 2.38, "In37–O218": 2.42, "In39–O117": 2.18, "Zn59–O138": 2.29, "O62–Zn271": 1.91, "O113–Zn271": 1.87, "O210–Zn271": 1.94}, "broken_bonds_angstrom": {"Ga14–O138": 2.97, "In22–O65": 3.08, "In37–O100": 2.95, "In39–O72": 3.25}, "largest_move_of_a_host_atom_angstrom": {"within 5 Å": 0.8, "beyond": 0.7}, "included_correction_for_periodic_images_eV": -0.01, "near_atoms_angstrom": {"Zn271": [0.0, 0.0, 0.0], "O113": [1.4, 1.22, -0.17], "O62": [-1.61, -0.7, -0.74], "O210": [0.0, -1.15, 1.56], "O115": [-0.85, 2.31, 0.38], "O134": [0.48, -2.3, -0.84], "O98": [-2.3, 0.16, 1.72], "Al171": [0.79, -2.7, 0.99], "O84": [-0.49, 1.57, -2.5], "Al146": [0.91, 2.86, 0.26], "Al179": [-1.26, -2.15, -1.7], "Ga14": [-1.74, 2.24, -1.35], "Al154": [-1.66, -1.86, 1.91], "Al192": [-3.1, -0.48, 0.18], "Al169": [2.81, 0.85, -1.13], "Al157": [-2.37, 1.97, 1.27], "O105": [2.61, -0.54, -2.1], "O260": [-3.17, 1.38, -0.39], "Zn59": [-1.48, 0.25, -3.74], "O264": [-2.52, 3.87, -1.62], "O138": [-2.86, 2.04, -4.09], "O102": [0.89, 3.14, -4.5], "Ga3": [-4.58, 1.23, -3.8], "Zn44": [-3.54, 3.85, -3.46], "O117": [1.21, -5.2, -3.35], "O70": [-0.96, -4.43, -5.07], "In38": [-2.56, 1.8, -6.18], "In39": [0.47, 5.02, -5.25], "O218": [2.02, -5.27, -6.48], "O261": [-0.51, 5.13, -7.22], "O242": [0.85, -3.76, -8.64], "In37": [1.07, 5.13, -8.62], "O68": [3.12, 4.4, -9.01], "O203": [0.05, 3.91, -9.93], "Zn57": [2.21, -3.48, -10.14], "O64": [-2.22, -5.34, -9.69], "Zn46": [-2.04, 4.98, 10.46], "O231": [-2.71, 3.21, -11.44], "In22": [-1.26, 4.67, -11.36], "O100": [1.21, -4.75, -11.34], "Zn45": [-0.06, -3.44, -12.25], "O131": [-1.73, -4.33, -11.96], "O77": [-0.03, 4.23, 12.49], "O65": [-3.29, 5.07, 12.0], "Ga19": [-3.07, -4.17, 12.42], "In35": [-4.51, 3.65, -12.37], "Ga15": [1.54, 5.03, -12.65]}}, "change of HSE06's formation energy in a cell of twice the area, eV": 0.24, "higher_forms_without_the_electronic_search": {"r²SCAN": [{"eV_higher": 1.0, "net_spin_moment_mu_B": 0, "new_bonds_angstrom": {"Ga14–O115": 1.93, "In37–O218": 2.41, "In39–O117": 2.22, "Zn59–O138": 2.24, "O62–Al154": 2.0, "O82–Zn271": 2.14, "O113–Zn271": 1.87, "O210–Zn271": 1.92, "O239–Zn271": 2.02}, "broken_bonds_angstrom": {"Ga14–O138": 3.0, "In22–O65": 2.99, "In37–O100": 2.91, "In39–O72": 3.32}}]}}], "to_add_to_HSE06's_formation_energies_eV": {"with Al from amorphous Al₂O₃ that is in equilibrium with the element O": -7.49}, "charges_tried_and_not_held": {"r²SCAN": {"0": "the charge or a change of bonds went elsewhere in the stack"}}, "agreement_of_the_functionals": {"formation_energies_of_one_sign": "1 of 1"}, "run_times": ["r²SCAN relaxation in our DFT code, 7 runs (270 atoms): 71 to 1,333 s each on 16 vCPUs (AMD EPYC, Intel Xeon).", "search of the defect's forms with the learned potential PET-MAD, 2 runs (270 atoms): 350 to 494 s each on 16 vCPUs (AMD EPYC).", "r²SCAN single point with a search for lower states in our DFT code, 2 runs (270 atoms): 135 to 160 s each on 16 vCPUs (AMD EPYC, Intel Xeon).", "r²SCAN rough single points on the proposed forms in our DFT code, 6 runs (270 atoms): 111 to 308 s each on 16 vCPUs (Intel Xeon).", "relaxations with a learned potential, and not DFT, 2 runs (270 atoms): 9 to 27 s each on one shared H100.", "HSE06 relaxation in our DFT code (270 atoms): 19 s on one H200.", "HSE06 single point with a search for lower states in our DFT code (270 atoms): 35 s on one H200.", "HSE06 relaxation in our DFT code (270 atoms): 716 s on 16 vCPUs (AMD EPYC).", "HSE06 single point with a search for lower states in our DFT code (270 atoms): 2,143 s on 32 vCPUs (Intel Xeon).", "HISS single point with a search for lower states in our DFT code, 2 runs (270 atoms): 51 to 63 s each on one H100.", "TASK single point with a search for lower states in our DFT code (270 atoms): 13 s on one H100.", "TASK single point with a search for lower states in our DFT code (270 atoms): 129 s on 16 vCPUs (AMD EPYC).", "r²SCAN relaxation in our DFT code (270 atoms): 17 s on one H100.", "HSE06 relaxation in our DFT code (540 atoms): 555 s on 60 vCPUs (Intel Xeon).", "HSE06 relaxation in our DFT code (540 atoms): 48 s on one H100."]}